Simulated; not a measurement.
{"material": "amorphous Hf₀.₉Si₀.₁O₁.₄₅N₀.₃₆ on monolayer WS₂", "family": "amorphous insulators on monolayer channels", "design": {"channel": "WS2", "host": "Hf", "guest": "Si", "share": 0.1, "nitrogen": 0.2}, "what": "one cell of amorphous Hf₀.₉Si₀.₁O₁.₄₅N₀.₃₆", "formula": "Hf34N14O55Si4", "method": "Quenched from the melt with the learned potential PET-MAD, which also gave the vibrations, and relaxed with its cell in r²SCAN (our DFT code). The gap with vibrations is from one snapshot, so its difference from the gap at rest is noisy. A gap is at Γ. It passes over one filled level for every 20 anions, and up to as many empty ones that are spread over fewer than ten atoms. The optical permittivity is from r²SCAN in VASP.", "check_against_measurements": {"summary": "This method failed its check, against 20 barriers for holes by photoemission on MoS₂ and WS₂ of one or more layers. A change of insulator was 1.31 eV off (root mean square), where 0.5 was allowed and predicting no change gives 1.28. The values were 1.0 eV off, and the worst, one each of TiO₂ and ZnO, 2.5 eV. Three changes of channel on silica were 0.95 eV off, against 0.57. Six conduction edges by internal photoemission were from 0.4 eV too low to 1.4 eV too high. These figures are from before hydrogen was tethered to the anions in the melt. The channel's gap, which the barrier for electrons subtracts, is unchecked, as are the density, the permittivity and the bonds.", "properties": {}}, "caveats": ["By our own rule, a cell is partly crystallised if its cations' strongest Bragg peak is over half a perfect crystal's. Glassy ones have 0.15 to 0.4 of it, and some lie between.", "The hybrid's gaps of these glasses can miss those of real films by about 2 eV either way. Silica's is 9.9 eV against a measured 8.9 (Afanas'ev and Stesmans, 2000)."], "quench_ps": 13.8, "partly_crystallised": false, "density_g_cm3": 8.609, "optical_permittivity_zz": 4.37, "gap_ev": {"r2scan": 3.867, "hse06": 4.767, "dielectric_dependent_pbe0": 5.34, "dielectric_dependent_pbe0_with_vibrations": 5.104}, "cations": {"Hf": {"anions_around": 6.147, "median_bond_angstrom": 2.117}, "Si": {"anions_around": 4.0, "median_bond_angstrom": 1.646}}, "largest_force_left_ev_angstrom": 0.046, "structure_from_learned_potential": {"lattice_angstrom": [[11.191, 0.0, 0.0], [0.0, 11.191, 0.0], [0.0, 0.0, 11.191]], "sites_fractional": [["O", 0.96, 0.2108, 0.2809], ["Si", 0.1892, 0.115, 0.5074], ["O", 0.2313, 0.1766, 0.8227], ["O", 0.0238, 0.1231, 0.0898], ["Hf", 0.4034, 0.3493, 0.5616], ["Hf", 0.1065, 0.3512, 0.5896], ["Hf", 0.5184, 0.3809, 0.0938], ["Hf", 0.8359, 0.4309, 0.7718], ["Hf", 0.894, 0.979, 0.9163], ["Hf", 0.2761, 0.3489, 0.8341], ["N", 0.8123, 0.2019, 0.4879], ["O", 0.2086, 0.7184, 0.562], ["O", 0.8227, 0.8229, 0.905], ["O", 0.5622, 0.6533, 0.9688], ["O", 0.1736, 0.4586, 0.1163], ["O", 0.238, 0.1972, 0.0841], ["O", 0.1219, 0.6999, 0.0666], ["Hf", 0.5776, 0.6507, 0.1559], ["O", 0.0625, 0.9215, 0.9373], ["O", 0.0077, 0.9255, 0.6503], ["O", 0.1802, 0.0739, 0.3665], ["O", 0.3478, 0.4754, 0.4319], ["O", 0.2172, 0.5199, 0.8898], ["Hf", 0.7204, 0.9583, 0.1605], ["O", 0.6404, 0.7754, 0.7577], ["N", 0.4244, 0.3091, 0.2273], ["O", 0.7602, 0.0596, 0.0127], ["O", 0.4164, 0.5455, 0.1192], ["O", 0.0819, 0.8294, 0.3153], ["N", 0.7053, 0.3043, 0.7228], ["O", 0.4609, 0.5578, 0.772], ["O", 0.0597, 0.5334, 0.5911], ["Hf", 0.2199, 0.7872, 0.206], ["Hf", 0.9238, 0.5454, 0.4715], ["Hf", 0.3693, 0.0764, 0.7503], ["O", 0.5904, 0.8517, 0.0916], ["O", 0.2582, 0.2449, 0.5167], ["N", 0.8004, 0.0451, 0.7667], ["O", 0.1817, 0.9581, 0.1443], ["Hf", 0.7016, 0.3497, 0.5342], ["O", 0.9493, 0.9648, 0.4259], ["Hf", 0.3562, 0.6587, 0.4287], ["O", 0.3071, 0.718, 0.8102], ["O", 0.9508, 0.43, 0.1123], ["N", 0.5094, 0.6793, 0.3279], ["O", 0.5538, 0.462, 0.59], ["O", 0.0586, 0.1595, 0.5596], ["Hf", 0.3936, 0.9321, 0.4907], ["Hf", 0.5531, 0.3913, 0.7996], ["N", 0.9972, 0.3395, 0.7314], ["Si", 0.894, 0.2856, 0.3879], ["Hf", 0.8957, 0.8025, 0.3255], ["Hf", 0.1662, 0.0761, 0.9696], ["N", 0.8951, 0.9192, 0.1825], ["O", 0.0069, 0.3749, 0.4398], ["Hf", 0.7148, 0.1874, 0.8782], ["Hf", 0.7438, 0.6694, 0.9201], ["O", 0.411, 0.4156, 0.9364], ["Hf", 0.0333, 0.023, 0.2447], ["O", 0.5026, 0.0132, 0.627], ["O", 0.2442, 0.6249, 0.2873], ["Hf", 0.8943, 0.055, 0.5903], ["Hf", 0.1904, 0.8022, 0.9203], ["O", 0.4299, 0.0524, 0.1248], ["N", 0.2596, 0.0113, 0.5934], ["O", 0.3109, 0.8337, 0.3658], ["Hf", 0.2968, 0.4465, 0.2493], ["Hf", 0.0647, 0.5438, 0.9904], ["O", 0.6791, 0.6937, 0.5071], ["O", 0.3422, 0.779, 0.0456], ["Hf", 0.8147, 0.5003, 0.2014], ["O", 0.9079, 0.6223, 0.3004], ["N", 0.6399, 0.48, 0.173], ["O", 0.5647, 0.8987, 0.4271], ["Hf", 0.08, 0.2947, 0.1439], ["Hf", 0.6196, 0.0839, 0.4396], ["Si", 0.9965, 0.2625, 0.8586], ["Hf", 0.0851, 0.8466, 0.5192], ["Hf", 0.5773, 0.643, 0.6525], ["Hf", 0.4519, 0.9369, 0.003], ["O", 0.7155, 0.8002, 0.2966], ["O", 0.0159, 0.1205, 0.858], ["N", 0.4271, 0.2671, 0.7323], ["O", 0.5543, 0.2504, 0.492], ["Hf", 0.65, 0.9484, 0.7186], ["O", 0.8141, 0.4899, 0.5997], ["N", 0.2561, 0.431, 0.6702], ["Hf", 0.1884, 0.6084, 0.7084], ["N", 0.3022, 0.9658, 0.8914], ["N", 0.607, 0.3018, 0.9541], ["O", 0.8905, 0.5497, 0.9064], ["O", 0.6788, 0.0786, 0.2788], ["Hf", 0.3351, 0.1566, 0.24], ["O", 0.7639, 0.6562, 0.0988], ["O", 0.0789, 0.6817, 0.8309], ["O", 0.6871, 0.544, 0.7907], ["O", 0.194, 0.3014, 0.2829], ["Si", 0.6128, 0.7638, 0.3981], ["O", 0.9521, 0.7297, 0.4953], ["O", 0.8617, 0.2893, 0.9113], ["Hf", 0.3924, 0.6053, 0.9329], ["O", 0.4471, 0.7412, 0.5688], ["O", 0.7284, 0.9829, 0.5541], ["O", 0.43, 0.0757, 0.3887], ["O", 0.5435, 0.0236, 0.8568], ["O", 0.093, 0.3294, 0.9468], ["N", 0.8021, 0.41, 0.3686]]}, "structure_after_r2scan": {"lattice_angstrom": [[11.425, -0.161, 0.203], [-0.161, 11.156, 0.259], [0.203, 0.259, 10.993]], "sites_fractional": [["O", 0.9625, 0.2216, 0.2827], ["Si", 0.183, 0.1162, 0.5088], ["O", 0.2155, 0.18, 0.812], ["O", 0.0345, 0.1294, 0.0995], ["Hf", 0.4091, 0.347, 0.5613], ["Hf", 0.1137, 0.3542, 0.5916], ["Hf", 0.5285, 0.373, 0.0985], ["Hf", 0.8325, 0.4285, 0.7751], ["Hf", 0.9132, 0.9606, 0.8533], ["Hf", 0.2807, 0.3447, 0.8448], ["N", 0.8214, 0.2197, 0.4928], ["O", 0.2098, 0.7478, 0.571], ["O", 0.8292, 0.8088, 0.8745], ["O", 0.5629, 0.6575, 0.9652], ["O", 0.1815, 0.461, 0.1112], ["O", 0.2451, 0.2055, 0.0672], ["O", 0.1217, 0.6985, 0.0675], ["Hf", 0.5821, 0.6506, 0.1523], ["O", 0.0704, 0.9178, 0.9261], ["O", 0.9842, 0.9324, 0.6777], ["O", 0.178, 0.0744, 0.3677], ["O", 0.3506, 0.4681, 0.4268], ["O", 0.227, 0.5184, 0.8881], ["Hf", 0.7329, 0.954, 0.1514], ["O", 0.6292, 0.78, 0.7489], ["N", 0.4245, 0.3017, 0.2339], ["O", 0.7896, 0.0362, 0.9927], ["O", 0.4261, 0.5401, 0.1261], ["O", 0.0796, 0.8321, 0.3373], ["N", 0.704, 0.3022, 0.7246], ["O", 0.4602, 0.5489, 0.7763], ["O", 0.0835, 0.5394, 0.5805], ["Hf", 0.206, 0.785, 0.2157], ["Hf", 0.9388, 0.5492, 0.4735], ["Hf", 0.3458, 0.0791, 0.7393], ["O", 0.5915, 0.8544, 0.0943], ["O", 0.2635, 0.239, 0.5245], ["N", 0.7886, 0.0514, 0.7467], ["O", 0.1762, 0.9579, 0.1438], ["Hf", 0.7034, 0.3518, 0.534], ["O", 0.9478, 0.9668, 0.4401], ["Hf", 0.3608, 0.6511, 0.4181], ["O", 0.3185, 0.7211, 0.8135], ["O", 0.9602, 0.4429, 0.1197], ["N", 0.5148, 0.6744, 0.3275], ["O", 0.5559, 0.4593, 0.5888], ["O", 0.0558, 0.1632, 0.5581], ["Hf", 0.373, 0.9119, 0.5011], ["Hf", 0.5544, 0.3793, 0.8045], ["N", 0.9936, 0.3469, 0.7292], ["Si", 0.9042, 0.3014, 0.3875], ["Hf", 0.8835, 0.8084, 0.35], ["Hf", 0.1596, 0.0767, 0.9718], ["N", 0.8998, 0.9197, 0.2012], ["O", 0.0185, 0.3838, 0.4371], ["Hf", 0.7153, 0.1692, 0.8832], ["Hf", 0.7457, 0.6629, 0.9153], ["O", 0.4158, 0.4084, 0.9488], ["Hf", 0.0338, 0.0227, 0.2521], ["O", 0.477, 0.9959, 0.6349], ["O", 0.2415, 0.6178, 0.2871], ["Hf", 0.8767, 0.0686, 0.5774], ["Hf", 0.2029, 0.8051, 0.9217], ["O", 0.4245, 0.0506, 0.126], ["N", 0.2383, 0.0022, 0.5951], ["O", 0.3176, 0.8262, 0.3533], ["Hf", 0.2995, 0.442, 0.2456], ["Hf", 0.0697, 0.5465, 0.9852], ["O", 0.676, 0.7025, 0.5067], ["O", 0.3401, 0.781, 0.0515], ["Hf", 0.8217, 0.5153, 0.1996], ["O", 0.9082, 0.6384, 0.3056], ["N", 0.6508, 0.4803, 0.1665], ["O", 0.5453, 0.8932, 0.4294], ["Hf", 0.0824, 0.3003, 0.1438], ["Hf", 0.5938, 0.0801, 0.4193], ["Si", 0.9908, 0.2668, 0.8615], ["Hf", 0.0709, 0.8541, 0.5429], ["Hf", 0.5754, 0.6403, 0.6552], ["Hf", 0.4551, 0.9377, 0.0079], ["O", 0.7127, 0.8115, 0.2992], ["O", 0.0094, 0.125, 0.8669], ["N", 0.4251, 0.2634, 0.7384], ["O", 0.5582, 0.247, 0.4898], ["Hf", 0.6355, 0.9537, 0.7122], ["O", 0.8214, 0.4911, 0.5987], ["N", 0.2623, 0.4282, 0.6731], ["Hf", 0.2066, 0.6103, 0.7067], ["N", 0.3071, 0.9737, 0.8927], ["N", 0.6061, 0.2846, 0.9587], ["O", 0.8875, 0.548, 0.9071], ["O", 0.6728, 0.0755, 0.2608], ["Hf", 0.3265, 0.152, 0.2356], ["O", 0.7633, 0.6732, 0.0979], ["O", 0.0925, 0.6779, 0.8281], ["O", 0.6852, 0.5414, 0.7888], ["O", 0.197, 0.2933, 0.2784], ["Si", 0.6064, 0.7678, 0.3971], ["O", 0.9472, 0.7292, 0.5192], ["O", 0.8568, 0.2863, 0.9142], ["Hf", 0.3966, 0.5999, 0.9376], ["O", 0.4352, 0.7192, 0.569], ["O", 0.7088, 0.9991, 0.5374], ["O", 0.415, 0.0657, 0.3913], ["O", 0.5647, 0.0238, 0.8685], ["O", 0.0858, 0.3357, 0.9455], ["N", 0.8148, 0.4223, 0.3671]]}, "run_times": ["r²SCAN and HSE06 on the channel in our DFT code, 2 runs (3 to 12 atoms): 22 to 28 s each on 16 vCPUs (AMD EPYC, Intel Xeon).", "melt, quench and vibrations of the glass with PET-MAD, 6 runs (107 atoms): 871 to 2,624 s each on 4 vCPUs (AMD EPYC, Intel Xeon).", "r²SCAN relaxation of the glass in our DFT code, 6 runs (107 atoms): 244 to 1,054 s each on 16 vCPUs (AMD EPYC, Intel Xeon).", "levels of the glass in our DFT code, once with HSE06 and twice with dielectric-dependent PBE0, 6 runs (107 atoms): 476 to 722 s each on 16 vCPUs (AMD EPYC, Intel Xeon).", "melt and quench of the film with PET-MAD, 16 runs (124 atoms): 1,512 to 2,599 s each on 4 vCPUs (AMD EPYC).", "relaxation of the sheet on the film with PET-MAD and D3, 16 runs (160 atoms): 335 to 912 s each on 4 vCPUs (AMD EPYC).", "r²SCAN+rVV10 relaxation of the stack in our DFT code, 16 runs (160 atoms): 87 to 217 s each on 16 vCPUs (AMD EPYC, Intel Xeon)."]}